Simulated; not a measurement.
{"step": "SiCl2OCH(CH2N(CH3)2)(CH3)* → SiClOCH(CH2N(CH3)2)(CH3)* + Cl*", "face": "NiSi₂(111)", "about": "Part of a network of reactions for the thermal atomic layer deposition of NiSi2 on itself. The slab was cut from the crystal at rev-vdW-DF2's lattice (a = 5.437 Å), and is 10.9 Å thick, with its lowest 50% of atoms held and Si outermost. In rev-vdW-DF2 it had the lowest surface energy of 18 endings of 9 low-index faces that aren't polar, each in its smallest cell, at chemical potentials midway between those of the film's equilibria with its two neighbouring solids. In rev-vdW-DF2's tests of this slab with Cl, CO and an adatom, a finer k-mesh than the energies' moved an energy of adsorption by up to 0.02 eV (2.5%), a wider cell (where the site was the same) by 0.009 eV (1.1%), and more held layers by 0.01 eV (1.2%), where the percentages are of those energies' mean size.", "method": "Plane-wave PAW DFT in our DFT code. rev-vdW-DF2 made the structures and vibrations, from starts that learned potentials proposed, and r²SCAN+rVV10, optB88-vdW and RPBE are single points on those structures. optB88-vdW is close kin to rev-vdW-DF2, so their agreement shows little, and RPBE has no dispersion, so it binds large fragments too weakly. A star marks what is adsorbed. Each fragment is alone in its cell on a clean face, where a film that grows is crowded and rough. Energies are electronic, with no zero-point energy unless they say so. The slab is Ni48Si96, with its lowest 72 atoms held, in a cell of 1.54 nm² by 30 Å, with a dipole correction. Its k-mesh is 2×2 shifted for structures and 2×2 shifted for energies, which are extrapolated from a Gaussian smearing of 0.2 eV. Each energy had a search for lower electronic states. rev-vdW-DF2's also tested for a magnet, and the other methods have spin only where it found one. Wavenumbers are with the slab held still, so by the reduced mass the stretch of a bond to one of its atoms is too low, by up to about half where that atom is much the lighter. Reactants and products are each at their lowest found, and apart, from runs that aren't among those timed here. Atoms count as bonded within 1.22 times the sum of their covalent radii plus 0.1 Å, and hollows of different stacking aren't told apart.", "search": "The learned potential PET-MAD began 18 scans and 40 guesses with the bonds half made, and refined the lowest, which it also tried at 24 other places. Another learned potential climbed from 32 copies of the lowest tops. DFT tried 3 of the lowest paths, and a lower one may exist. Moves between sites and conformers are taken to be faster than the step. One calculator jumped between all these structures, which is the likely cause of any warning on its trajectory's energy.", "known_errors": ["Against 15 barriers of small molecules on Ru, Rh, Ir and NiAl, derived from measurements (three are those of functionals that match molecular beams, one of them RPBE), the mean absolute error was 0.41 eV (46% of the mean size) in rev-vdW-DF2, 0.50 (55%) in r²SCAN+rVV10, 0.35 (39%) in optB88-vdW and 0.16 (18%) in RPBE. On average rev-vdW-DF2 put the 7 from the gas 0.56 eV (77%) too low, the 5 splittings on the surface 0.29 eV (31%) too low and the 3 recombinations 0.28 eV (22%) too high. In rev-vdW-DF2, 29 differences between them of over 0.2 eV (0.87 on average) were 58% off, and 86% had the right sign. So rev-vdW-DF2 missed our pass mark (0.2 eV and 25%, with differences under 50% off and 85% right in sign). RPBE met it. Trends between faces are barely tested. No measured case had a halogen, a precursor or a large ligand, or was on Mo or a silicide.", "A random 162 steps were searched again on PET-MAD alone, about three times as hard and from another seed. In rev-vdW-DF2 its top was over 0.1 eV lower (about 14% of a typical barrier) in 24, and that much higher in 11. Only 10 of the lower ones were converged saddles that lead to the products, and those were at most 0.5 eV lower.", "As a test of the program alone, VASP made r²SCAN+rVV10 single points on the same structures for 1099 steps of smaller fragments without spin. Its barriers differed from our DFT code's by a mean 0.004 eV (0.6% of their mean size), and by at most 0.03."], "outcome": "The top is a saddle that was converged on DFT's forces, with a negative curvature along its mode. DFT relaxations from its two sides gave the structures before and after it. Those could stop at 0.05 eV/Å, so either may be a shelf and no true minimum.", "top_above_the_reactants_eV": {"rev-vdW-DF2": 0.9, "r²SCAN+rVV10": 1.08, "optB88-vdW": 0.89, "RPBE": 0.85, "range": "0.23 eV, 25% of their mean size (0.19 eV without RPBE)"}, "reaction_energy_eV": {"rev-vdW-DF2": 0.26, "r²SCAN+rVV10": 0.27, "optB88-vdW": 0.33, "RPBE": 0.26, "range": "0.07 eV, 25% of their mean size (0.07 eV without RPBE)", "signs": "agree"}, "rates": {"about": "By transition-state theory, at kT/h over the highest in free energy of the top and the two sides, with no tunnelling, diffusion or count of equivalent paths. Where two fragments meet, a constant is per site, and is to be multiplied by both coverages. The adsorbate's atoms vibrate harmonically on a rigid slab, with imaginary modes and those under 50 cm⁻¹ raised to that, which understates the entropy of what is loosely bound.", "°C": [200, 300, 400], "forward": {"rev-vdW-DF2_zero_point_change_to_the_top_eV": -0.04, "rev-vdW-DF2_prefactor_over_the_top_at_300_°C_per_s": "1.2e+13", "log10_rate_constant_per_s": {"rev-vdW-DF2": [3.9, 5.5, 6.7], "r²SCAN+rVV10": [1.9, 3.9, 5.3], "optB88-vdW": [3.9, 5.6, 6.7], "RPBE": [4.4, 6.0, 7.1], "range": [2.5, 2.1, 1.8], "range_without_RPBE": [2.0, 1.7, 1.4]}}, "backward": {"rev-vdW-DF2_zero_point_change_to_the_top_eV": 0.0, "rev-vdW-DF2_prefactor_over_the_top_at_300_°C_per_s": "1.2e+13", "log10_rate_constant_per_s": {"rev-vdW-DF2": [6.2, 7.4, 8.3], "r²SCAN+rVV10": [4.4, 5.9, 7.0], "optB88-vdW": [7.0, 8.1, 8.9], "RPBE": [6.8, 7.9, 8.7], "range": [2.6, 2.2, 1.9], "range_without_RPBE": [2.6, 2.2, 1.9]}}}, "in_rev-vdW-DF2": {"apart": {"SiCl2OCH(CH2N(CH3)2)(CH3)*": "N to 1 Si; Si to 1 Si", "SiClOCH(CH2N(CH3)2)(CH3)*": "N to 1 Si; O to 1 Si; Si to 1 Ni and 2 Si", "Cl*": "Cl to 1 Si"}, "along_the_path": {"before": {"eV_against_the_top_on_the_structures_mesh": -0.9, "parting_Si20–Cl22_Å": 2.08, "bonded": "N to 1 Si; Si to 1 Si"}, "top": {"eV_against_the_top_on_the_structures_mesh": 0.0, "parting_Si20–Cl22_Å": 3.04, "bonded": "N to 1 Si; Si to 1 Si; Cl to 1 Si"}, "after": {"eV_against_the_top_on_the_structures_mesh": -0.21, "parting_Si20–Cl22_Å": 4.07, "bonded": "N to 1 Si; Si to 1 Si; Cl to 1 Si"}}, "at_the_top": {"bonds_to_the_slab_Å": {"N10–Si(s)": [2.2], "Si20–Si(s)": [2.4], "Cl22–Si(s)": [2.21]}, "own_bonds_Å": {"C1–C5": 1.52, "C5–C7": 1.52, "C7–N10": 1.5, "N10–C11": 1.49, "N10–C15": 1.48, "C5–O19": 1.45, "O19–Si20": 1.66, "Si20–Cl21": 2.07}, "bader_charge_e": -0.62, "bader_charges_e": {"C1": 0.01, "C5": 0.45, "C7": 0.29, "N10": -1.05, "C11": 0.27, "C15": 0.28, "O19": -1.32, "Si20": 1.56, "Cl21": -0.72, "Cl22": -0.7}, "work_function_eV": {"clean": 4.74, "with_it": 4.02}, "largest_move_of_a_slab_atom_Å": 0.13, "wavenumbers_cm-1": "66i 43 53 71 74 81 93 100 124 142 166 186 206 222 225 228 259 277 300 327 342 423 443 491 520 536 724 809 874 901 930 977 996 1033 1073 1087 1126 1146 1171 1215 1263 1288 1343 1358 1375 1389 1396 1416 1419 1429 1437 1441 1444 1447 2881 2910 2927 2932 2948 2984 3004 3006 3015 3035 3046 3075", "structure_Å": "C1 0.00 0.00 3.41; H2 -0.36 -1.02 3.20; H3 0.08 0.13 4.50; H4 -0.74 0.71 3.02; C5 1.36 0.22 2.76; H6 1.27 0.10 1.66; C7 1.81 1.64 3.04; H8 0.97 2.30 2.77; H9 1.99 1.75 4.13; N10 3.00 2.20 2.33; C11 3.08 3.63 2.70; H12 2.18 4.16 2.33; H13 3.97 4.08 2.25; H14 3.13 3.72 3.80; C15 4.26 1.54 2.76; H16 4.36 1.61 3.85; H17 5.11 2.05 2.27; H18 4.26 0.49 2.46; O19 2.29 -0.76 3.27; Si20 2.60 -2.11 2.36; Cl21 3.95 -3.14 3.55; Cl22 -0.04 -3.62 2.22; Si(s) 2.89 2.10 0.13; Si(s) 2.87 -1.77 0.00; Si(s) -0.40 -3.64 0.05"}}, "notes": ["Whatever has over nine atoms other than H is in a wider cell than the rest. Each energy is taken against its own cell's clean slab."], "run_times": ["a search for a fragment's poses with the learned potential PET-MAD (166 atoms): 2,170 s on 16 vCPUs (Intel Xeon).", "a search for a step's saddles with the learned potential PET-MAD (166 atoms): 2,292 s on 16 vCPUs (Intel Xeon).", "rev-vdW-DF2 search for a saddle and its ends in our DFT code, with the learned potential PET-MAD choosing the steps, 2 runs (166 atoms): 1,449 to 2,933 s each on 16 vCPUs (Intel Xeon).", "rev-vdW-DF2 relaxation of a slab in our DFT code (144 atoms): 56 s on 16 vCPUs (AMD EPYC).", "rev-vdW-DF2 single point on a slab in our DFT code, with a search for lower electronic states, 3 runs (144 to 166 atoms): 43 to 505 s each on 16 vCPUs (AMD EPYC).", "r²SCAN+rVV10 single point on a slab in our DFT code, with a search for lower electronic states, 2 runs (144 to 166 atoms): 229 to 512 s each on 16 vCPUs (AMD EPYC, Intel Xeon).", "optB88-vdW single point on a slab in our DFT code, with a search for lower electronic states, 2 runs (144 to 166 atoms): 49 to 91 s each on 16 vCPUs (AMD EPYC).", "RPBE single point on a slab in our DFT code, with a search for lower electronic states, 2 runs (144 to 166 atoms): 35 to 51 s each on 16 vCPUs (AMD EPYC).", "searches for saddles and their ends with a learned potential, and not DFT (166 atoms): 23 s on one shared H100.", "rev-vdW-DF2 force constants of an adsorbate by finite differences in our DFT code, 4 runs (166 atoms): 2,170 to 3,632 s each on 16 vCPUs (Intel Xeon)."]}